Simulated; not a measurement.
{"material": "amorphous Hf₆₃Zn₃₇ oxide", "family": "optical oxide films and glasses", "design": {"base": "Hf", "second": "Zn", "second_percent": 37, "third": null, "third_percent": 0, "fourth": null, "fourth_percent": 0}, "nominal_atomic_percent": {"Hf": 23.95, "O": 61.98, "Zn": 14.07}, "method": "The learned potential PET-MAD-S 1.6 cooled 6 melts of about 100 atoms (starting temperature 4100 to 4400 K) at 90 to 97 K/ps, with its pressure corrected to DFT's, to 45% of their starting temperature, and then to 300 K in a few ps. r²SCAN+rVV10 then relaxed each glass's atoms and volume at 0 K. Springs kept the hot anions from pairing. So fast a quench leaves more disorder than a real glass has, and the composition may really crystallise or unmix. VASP then calculated the cells in r²SCAN+rVV10 at one k-point, without spin. A cell counts as relaxed if no force is over 0.15 eV/Å. A learned potential proposes how the ions follow a strain or a field, and directions in which it slides are pinned. That can leave one cell's modulus a fifth too high. The moduli are Voigt's averages, an upper bound. Neighbours are counted within 1.32 times the cation's usual distance to its three nearest anions, and their means are over the cations. The mean bond length averages each kind of bond's median. The formation energy is from the elements' crystals and molecules, whose runs had their own cutoff and k-meshes, with no correction. The electrons' responses are plain r²SCAN's. The spectrum is of independent electrons on a finer mesh, with the empty bands raised by HSE06's shift. Tauc's line is fitted where α is 30,000 to 200,000 per cm, and no gap is given where it ends well below the cells' lowest transitions. The index is at 633 nm, from ε∞ in a finite field, with that spectrum's dispersion.", "check_against_measurements": {"summary": "Against measurements on dense films and bulk glasses of oxides and oxynitrides, this method's mean error, and its root-mean-square error in a change, were: density 1% low and 5% (45 cases); Young's modulus 18% low and 21% (29 cases); index 1% high and 3% (34 cases); dielectric constant κ 3% low and 37% (76 cases); Tauc gap 13% low and 23% (31 cases, and 1 with no value). Over amorphous materials of all sorts, they were 1% high and 2% for 50 bond lengths, and 1% high and 13% for 53 coordination numbers. No formation energy or thermal conductivity was compared.", "properties": {"density": {"bar": "met", "least_change_taken_as_resolved": "12%"}, "Young's modulus": {"bar": "missed, with an error in a change of 21% (23% among films), against a bar of 11% and 64% for predicting no change", "least_change_taken_as_resolved": "26%"}, "refractive index": {"bar": "missed, with an error in a change of 4.1% among films, against a bar of 3.5% and 19% for predicting no change", "least_change_taken_as_resolved": "7%"}, "dielectric constant κ": {"bar": "missed, with an error in a change of 37% (45% among films), against a bar of 15% and 90% for predicting no change", "least_change_taken_as_resolved": "57%"}, "Tauc gap": {"bar": "missed, with an error in a change of 23%, against a bar of 9% and 39% for predicting no change", "least_change_taken_as_resolved": "26%"}, "mean bond length": {"bar": "missed, with an error in a change of 2.7% among films, against a bar of 2% and 22% for predicting no change", "least_change_taken_as_resolved": "4%"}, "mean coordination number": {"bar": "missed, with an error in a change of 13% (15% among films), against a bar of 10% and 69% for predicting no change", "least_change_taken_as_resolved": "17%"}}}, "density_g_per_cm3": {"mean": 8.264, "standard_error": 0.077, "cells": 6}, "youngs_modulus_gpa": {"mean": 120.763, "standard_error": 3.863, "cells": 5}, "refractive_index": {"mean": 2.038, "standard_error": 0.012, "cells": 4}, "static_dielectric_constant": {"mean": 17.408, "standard_error": 1.516, "cells": 4}, "tauc_gap_ev": {"mean": 4.892, "standard_error": 0.089, "cells": 4}, "mean_coordination": {"mean": 5.566, "standard_error": 0.02, "cells": 6}, "mean_bond_length_angstrom": {"mean": 2.069, "standard_error": 0.003, "cells": 6}, "formation_energy_ev_per_atom": {"mean": -3.095, "standard_error": 0.007, "cells": 6}, "reuss_lower_bound_on_youngs_modulus_gpa": 108.716, "neighbours": {"Hf": {"O": {"number": 6.222, "median_distance_angstrom": 2.098}}, "O": {"Hf": {"number": 2.409, "median_distance_angstrom": 2.098}, "Zn": {"number": 1.003, "median_distance_angstrom": 2.0}}, "Zn": {"O": {"number": 4.44, "median_distance_angstrom": 2.0}}}, "spectrum": {"note": "Near and below the gap it includes the defect states that so fast a quench leaves.", "photon_energy_ev": [3.9, 4.4, 4.9, 5.4, 5.9, 6.4, 6.9, 7.4, 7.9], "epsilon_2": [0.0, 0.0, 0.037, 0.238, 0.647, 1.384, 2.549, 3.869, 4.673]}, "notes_on_the_results": {"remarks": ["Cell 5 gave no elastic constants. They came out unstable, which this method's noise can cause.", "HSE06's highest filled and lowest empty levels at Γ, which may be a defect's, lie 4.56, 4.83, 4.71, 4.72 eV apart in the cells. It puts the six levels on each side of the gap 1.18 eV further apart, on average, than r²SCAN does.", "Tauc's line is fitted to the cells' mean r²SCAN spectrum of independent electrons, raised by that much, where α is 30,000 to 200,000 cm⁻¹. α first reaches 10,000 cm⁻¹ at 5.10 eV and 100,000 cm⁻¹ at 6.10 eV.", "The cells' own indices are 2.030, 2.067, 2.011, 2.044, and those cells' mean density is 8.245 g/cm³."]}, "run_times": ["melt and quench on the learned potential PET-MAD-S 1.6 (with VASP's single points, to correct its pressure), 6 runs (100 atoms): 5,203 to 7,448 s each on 4 vCPUs (AMD EPYC, Intel Xeon).", "r²SCAN+rVV10 relaxation in VASP, 6 runs (100 atoms): 649 to 3,027 s each on 16 vCPUs (AMD EPYC, Intel Xeon).", "r²SCAN response to a field in VASP, 4 runs (100 atoms): 1,301 to 2,382 s each on 16 vCPUs (AMD EPYC, Intel Xeon).", "r²SCAN+rVV10 force constants in VASP, 4 runs (100 atoms): 1,797 to 2,165 s each on 16 vCPUs (AMD EPYC, Intel Xeon).", "r²SCAN+rVV10 elastic constants in VASP, 5 runs (100 atoms): 2,096 to 8,221 s each on 16 vCPUs (AMD EPYC, Intel Xeon).", "HSE06 levels in VASP, 4 runs (100 atoms): 241 to 353 s each on 16 vCPUs (AMD EPYC, Intel Xeon).", "r²SCAN optical spectrum in VASP, 4 runs (100 atoms): 701 to 917 s each on 16 vCPUs (AMD EPYC, Intel Xeon).", "r²SCAN+rVV10 elastic constants in VASP, with no result: 2,331 s on 16 vCPUs (Intel Xeon)."]}